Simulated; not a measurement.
{"formula": "TaNbIr2Sn2", "space_group": "Pm", "property": "Bader charges", "method": {"name": "r²SCAN, with Bader's analysis of the density", "program": "our DFT code", "known_error": "In our tests on over 100 crystals, our DFT code's and VASP's mean charges of an element differed by 0.01 e in the median, and by about 0.3 e at most, in perchlorates, where our DFT code's match a calculation with all the electrons."}, "notes": ["Sites are numbered by element in the order of the structure's list, and are given only where an element's atoms differ by 0.05 e or more.", "A Bader charge is not an oxidation state: in a salt it's usually smaller, and in an alloy it also counts how the atoms share the space.", "Our own script averages the atoms' charges, and gives any maximum of the density on a bond between two like atoms of a non-metal or metalloid to those atoms.", "The values leave out spin–orbit coupling.", "The remaining notes are on the crystal's structure and ground state.", "In an intermetallic compound, boride, carbide or silicide of a transition metal, the gap in r²SCAN can be too wide as well as too narrow."], "values": {"mean_charges_e": {"Ta": 1.51, "Nb": 1.4, "Ir": -1.84, "Sn": 0.39}, "charges_of_unlike_sites_e": {"Ir1": -1.91, "Ir2": -1.81, "Ir3": -1.85, "Ir4": -1.81, "Ir5": -1.85, "Ir6": -1.87, "Ir7": -1.84, "Ir8": -1.81, "Sn1": 0.38, "Sn2": 0.38, "Sn3": 0.35, "Sn4": 0.39, "Sn5": 0.41, "Sn6": 0.38, "Sn7": 0.42, "Sn8": 0.41}, "mean_basin_volumes_Å3": {"Ta": 15.4, "Nb": 15.1, "Ir": 24.6, "Sn": 19.7}}, "structure": {"cell": {"a": 8.766, "b": 4.383, "c": 13.148, "beta": 109.47}, "sites": [["Ta", "1a", 0, 0, 0], ["Ta", "1a", 0.2498, 0, 0.5], ["Ta", "1a", 0.5, 0, 0.0002], ["Ta", "1b", 0.125, 0.5, 0.75], ["Nb", "1a", 0.7501, 0, 0.5003], ["Nb", "1b", 0.375, 0.5, 0.2502], ["Nb", "1b", 0.625, 0.5, 0.7503], ["Nb", "1b", 0.875, 0.5, 0.25], ["Ir", "1a", 0.1876, 0, 0.875], ["Ir", "1a", 0.4368, 0, 0.3756], ["Ir", "1a", 0.6878, 0, 0.876], ["Ir", "1a", 0.9386, 0, 0.3754], ["Ir", "1b", 0.0621, 0.5, 0.1242], ["Ir", "1b", 0.3114, 0.5, 0.6248], ["Ir", "1b", 0.562, 0.5, 0.1243], ["Ir", "1b", 0.8138, 0.5, 0.6257], ["Sn", "1a", 0.1249, 0, 0.2498], ["Sn", "1a", 0.3752, 0, 0.7501], ["Sn", "1a", 0.625, 0, 0.2502], ["Sn", "1a", 0.875, 0, 0.7504], ["Sn", "1b", 0.25, 0.5, -0.0001], ["Sn", "1b", 0.5003, 0.5, 0.5005], ["Sn", "1b", 0.75, 0.5, 0.0002], ["Sn", "1b", 0.9998, 0.5, 0.5]], "relaxed_in": "r²SCAN", "starting_structure": "a calculated one from the Open Quantum Materials Database"}, "ground_state": {"method": "r²SCAN", "program": "our DFT code", "energy_above_hull_meV_per_atom": 0, "magnetic_order": "none"}, "run_times": {"this_property": ["Our DFT code, r²SCAN single point with Bader charges (24 atoms, 72 k-points): 64 s on 16 vCPUs (Intel Xeon)."]}}